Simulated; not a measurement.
{"film": "amorphous Ga–Zn oxide (Ga:Zn = 1:2)", "defect": "one added Cl", "series": "Added Cl atoms in amorphous Ga–Zn oxide (Ga:Zn = 1:2), from site to site", "method": "Plane-wave PAW DFT in our DFT code, at the one k-point (¼, ¼, ¼) and at the film's own fixed lattice. r²SCAN found the structures, with the middle of a smooth cutoff at 330 eV in the searches and then at 540 eV. HSE06, DD-PBE0 and HISS are single points at those structures, at 510 eV. DD-PBE0 has 1/ε∞ = 0.302 of exact exchange, by the film's calculated ε∞, and HISS is a double range-separated hybrid. An even number of electrons was relaxed without spin, and then tested for a lower magnetic state in r²SCAN, but not in the hybrids. \"HSE06, relaxed\" is no single point, but has each structure converged again in HSE06. At each charge DFT relaxed starting structures about the site. Where a first round of those gave a form of the wanted sort, with an even number of electrons, a learned potential proposed more. The lowest form of that sort was taken, which needn't be the lowest in the cell. Where hops were searched, it then settled, step by step, into any lower minimum that it reaches with its charge kept, either over less than 0.2 eV or, if that minimum is no hop away, by a way no higher than its lowest hop. The film wasn't annealed about it. Only the ion Cl⁻ was searched, between the film's atoms or in the place of an O that it pushes out. The first starts lay within about 3.5 Å of the chosen O, and were followed wherever they relaxed to. A formation energy has the Fermi level at the same method's conduction edge, counts Cl from ½Cl₂ at rest, and has Kumagai and Oba's correction for a charge's images. The edges are from a 2×2×2 mesh through Γ. Electrons that spread over more than a quarter of the atoms are the band's, and give no value. Atoms' charges and spins, lengths and harmonic wavenumbers are r²SCAN's, the last with all but the defect's own atoms held. A free energy adds the ideal gases, those atoms' modes and an O₂'s spin states, less the chosen O's three modes for each O of the film that those atoms include or replace, and no other change in the film's vibrations or edges. To see whether the glass itself had relaxed, each of r²SCAN's forms was undone and relaxed, which can miss a gain. A form one hop away wasn't, and may include one. It's the end of a hop that was recorded, and others may end lower. In, Ga and Zn count as bonded to O, F or N within 2.65, 2.35 and 2.5 Å, and to Cl within 0.35 more. Two anions are bonded within 2.1 Å, or 2.3 with Cl. A metal's count of O leaves out an added O₂. Its bond to O is broken or made if it passes that length by 0.15 Å on both sides. Coordinates are in Å from the middle of the defect's anions, or from the O that has most of a lone hole, as are a form's distances to the chosen site and to other forms. The film's change leaves out any atom that is added or taken out, with its bonds.", "film's_making": "The film is modelled by 7 cubic, periodic and stoichiometric cells of 156 atoms, with no surface and no hydrogen of their own. A learned potential cooled each from a melt, at 30 K/ps from 1,900 to 700 K, at no pressure. Most compositions were cooled more slowly, but those like this one then tend to crystallise. 1 more of this film's cells was dropped for beginning to crystallise. r²SCAN relaxed the cells to zero pressure, though a cube keeps a shear stress of about 1 GPa, and aged them: it put a vacancy (neutral, and +2) or a proton at each O, or a hydride beside each metal atom, relaxed, undid that and relaxed again, and kept any form that was over 0.04 eV lower with no O–O or metal–metal bond. A wider search can still find lower ones. A sputtered or ALD film isn't made so, and its structure may differ.", "known_errors": "At 30 sites of ten such defects in three compositions, r²SCAN's search was repeated with up to twice the starts and other random shakes. Of their 55 forms, 51 kept their energy within 0.05 eV. The other four differed by 0.3 to 0.5 eV (20 to 35% of r²SCAN's mean gap), two each way, so a search can miss a lower form. In cells four times as large, relaxed again in r²SCAN at the lower cutoff and with no new search, 55 formation energies moved by 0.13 eV, and 39 levels by 0.12 (root mean squares; both about 9% of that gap). Those of charged added O, of two holes and of two trapped electrons moved by up to 0.5. At the same structures, 16 r²SCAN levels differed in VASP by 0.04 eV, and 47 formation energies by 0.08 (root mean squares; 3 and 6% of that gap).", "lab_check": "No energy or level of this defect in an amorphous film was compared with a measurement, so those and their trends with composition are unchecked. In crystals, the enthalpies of making ZnCl₂, GaCl₃ and InCl₃ from their metals' oxides and Cl₂, with O₂ given off, were compared with measured ones, at 298 K and with r²SCAN's harmonic modes. HSE06's were 0.06 eV off for each Cl (a root mean square; 25% of these small enthalpies), within our bar of 0.2 eV, r²SCAN's 28%, DD-PBE0's 24% and HISS's 9%. HSE06's changes between metals were off by 12% of the measured changes, within our bar of 50%. None has dispersion, which would lower these open crystals, so errors may cancel there. HSE06's gap of amorphous InGaZnO₄ is 21% under measured ones, and DD-PBE0's and HISS's are 8 to 9% over.", "cell": {"atoms": "Ga24 Zn48 O84", "side_Å": 12.56, "film's_density_g/cm³": 5.14}, "site": "cell 4, site 104, an O that was chosen at random, apart from its cell's others", "cell's_gap_eV": {"r²SCAN": 1.69, "HSE06": 2.92, "DD-PBE0": 4.14, "HISS": 3.82, "HSE06, relaxed": 2.95}, "calculated_static_permittivity_in_the_correction": 10.6, "charges": [{"charge": "−1", "starting_structures": "45", "it_is": "a chloride ion", "its_anions": [{"atom": "Cl", "its_metals_(and_how_many_O_each_has)": "Zn at 2.31 Å (3 O), Zn at 2.33 Å (3 O)", "Bader_charge_e": -0.64}], "from_the_chosen_site_Å": 3.24, "film's_change": {"furthest_move": "Zn by 1.85 Å", "move_over_0.5_Å": "5 Zn and 4 O", "bonds_broken": "1 Ga–O and 7 Zn–O", "bonds_made": "7 Zn–O"}, "atoms_within_3.5_Å_xyz": "Cl 0.00 0.00 0.00; Zn 1.01 -1.37 1.56; Zn 1.87 1.12 0.83; O -2.08 1.26 -1.85; O -1.84 -2.46 0.34; O 0.94 2.35 1.92; O 2.68 -0.45 1.82; O 1.01 -3.09 0.63; Ga -0.61 1.64 -2.97", "its_own_atoms'_wavenumbers_cm⁻¹": [268, 200, 78], "formation_energy_eV": {"r²SCAN": -2.07, "HSE06": -2.09, "DD-PBE0": -2.67, "HISS": -2.74, "HSE06, relaxed": -2.1}, "of_which_the_images'_correction_in_r²SCAN_eV": 0.13, "to_add_for_a_free_energy_eV": {"against": "1 bar of Cl₂"}}], "notes": ["At charge −1, this is the form into which it settled while its hops were searched, 0.22 eV under the first search's lowest in r²SCAN.", "At charge −1, the film doesn't go back once the defect is undone, but in r²SCAN stays 0.16 eV over where it began."], "note_on_the_runs": "A run of rough relaxations has up to four, with the time of all and the steps of the longest.", "run_times": ["rough r²SCAN relaxations of a search, in our DFT code, 16 runs (156 to 157 atoms): 64 to 909 s each on 4 vCPUs (AMD EPYC, Intel Xeon).", "relaxations with a learned potential, and not DFT (157 atoms): 6 s on one shared H100.", "r²SCAN relaxation and single point, in our DFT code, 4 runs (156 to 157 atoms): 217 to 750 s each on 8 vCPUs (AMD EPYC, Intel Xeon).", "single points in HSE06, DD-PBE0, HISS, with the search for lower states, in our DFT code, 3 runs (156 to 157 atoms): 38 to 42 s each on one H100.", "HSE06 relaxation and single point, in our DFT code, 3 runs (156 to 157 atoms): 20 to 26 s each on one H100.", "r²SCAN force constants by finite differences, in our DFT code, 3 runs (156 to 157 atoms): 161 to 385 s each on 8 vCPUs (AMD EPYC, Intel Xeon).", "the molecule Cl₂ in each method, with its modes, in our DFT code (2 atoms): 122 s on 8 vCPUs (AMD EPYC).", "single points in r²SCAN, HSE06, DD-PBE0, HISS, with the search for lower states, in our DFT code (156 atoms): 116 s on one H100.", "single points in HSE06, with the search for lower states, in our DFT code (156 atoms): 33 s on one H100."]}